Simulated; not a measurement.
{"formula": "CaPa(PO4)2", "space_group": "P-1", "property": "magnetic ground state among collinear orders", "method": {"name": "r²SCAN", "program": "dft", "known_error": "On compounds of Ce, Yb and the actinides in our tests, it told rightly whether a magnet has a net moment or is an antiferromagnet in 29 of 41, and gave moments to 30 of 43 that have no magnetic order. Its competing phases and elements may have used any of our builds. Put on one zero, their energies agreed within 0.13 meV per atom in nine of ten, but about one magnetic run in fifty ended in another state."}, "notes": ["The moments are spins alone, and a site's is that within a sphere whose radius is about 0.4 of its atom's shortest bond.", "The values with spin–orbit coupling rest on a further run, with no atom moved and the spins started along c. All the others leave it out.", "Few compounds of Pa have been made, so a missing competing phase is likelier than usual.", "A partly filled 5f shell has several states in r²SCAN, and a calculation can end in one that is up to 0.1 eV per atom above the lowest, with another gap and another ranking of the magnetic orders.", "The moments on protactinium are the spins alone, without the orbital moment, which opposes the spin and is usually as large or larger. The real moments on protactinium, and their order, may be quite different, or they may vanish.", "r²SCAN puts the filled 5f levels of protactinium too high and the empty ones too low, so the real gap may be much wider than r²SCAN's, as it was by 1.5 to 2 eV in our tests of three dioxides.", "With spin–orbit coupling a gap in r²SCAN is usually too narrow, so it needn't be nearer the real one than the gap without."], "caution": "Some of these results are doubtful; see the notes after them.", "values": {"magnetic_order": "ferromagnetic", "kind_of_order_is_decided_in_this_method": false, "net_moment_μB_per_formula_unit": 1.0, "magnetisation_T": 0.082, "site_moments_μB": {"Pa": 0.83}, "with_spin_orbit": {"sizes_of_spin_moments_μB": {"Pa": 0.77}, "net_spin_moment_μB_per_formula_unit": 0.93}, "without_it_on_the_same_k_points": {"sizes_of_spin_moments_μB": {"Pa": 0.83}, "net_spin_moment_μB_per_formula_unit": 1.0}}, "structure": {"cell": {"a": 6.367, "b": 6.643, "c": 6.902, "alpha": 89.03, "beta": 88.91, "gamma": 76.41}, "sites": [["Ca", "2i", 0.0862, 0.2137, 0.1486], ["Pa", "2i", 0.3871, 0.2781, 0.668], ["P", "2i", 0.1175, 0.6957, 0.3393], ["P", "2i", 0.3909, 0.8031, 0.8328], ["O", "2i", -0.0036, 0.3899, 0.8239], ["O", "2i", 0.0599, 0.2396, 0.5043], ["O", "2i", 0.1986, 0.9822, 0.8791], ["O", "2i", 0.2304, 0.8668, 0.2765], ["O", "2i", 0.3001, 0.6135, 0.7969], ["O", "2i", 0.3143, 0.5281, 0.4117], ["O", "2i", 0.4351, 0.2431, 0.0108], ["O", "2i", 0.4995, 0.8772, 0.6493]], "relaxed_in": "r²SCAN", "starting_structure": "a guess, made by putting other elements into another crystal's structure, and relaxing or resizing it with learned potentials"}, "ground_state": {"method": "r²SCAN", "program": "dft", "energy_above_hull_meV_per_atom": 0}, "notes_on_the_results": {"notes": ["The lowest orders that were compared lie within 1 meV per magnetic atom of each other, so in this method the crystal would order only below about 10 K, if at all, unless other pairs of spins couple more strongly.", "The magnetic order is undecided, since the lowest states are too close to rank with confidence. One of them has opposed spins and no net moment, and the values are for another.", "This is the lowest state found from 17 collinear starts. The gap depends on the order: in r²SCAN and on the same k-points, another state, with opposed spins and no net moment, has a gap that is 0.10 eV wider."]}}